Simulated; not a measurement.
{"series": "Ions by the loss of H from GaH(OH)ₙ, in the gas", "what_changes": "the number of OH ligands, n", "about": "These values are gathered from the members' own records, and the series may have further members that aren't given here. A pair of members is compared in the methods that have both. The methods disagree on it if two put it in opposite orders, each by more than any stated margin, and it's otherwise too close to tell if one is within that margin. Signs are counted likewise. A percentage is null where the mean size is within the margin. Agreement between methods doesn't show that they're right.", "quantities": [{"quantity": "the threshold at 0 K of dissociative attachment, with the electron on what is lost, in eV", "methods_and_checks": ["A threshold is the least energy that an electron has to bring for the parts at rest, with no barrier or resonance calculated, and a negative one means that the step gives out energy. Single points in PySCF, in a triple-zeta basis with diffuse functions (quadruple zeta for CCSD(T)), on ωB97X-D3(BJ) structures, with a shared spin–orbit shift and, unless the value is vertical, zero-point energy. A member may never have been made. Each ion has the lowest form that any start reached. Other isomers weren't searched for, and may lie lower. Thresholds of attachment aren't checked against measurements."], "members": [{"member": "e⁻ + GaH → Ga + H⁻", "ωB97M-V": 2.03, "PBE0-D3(BJ)": 2.1, "r²SCAN-D4": 2.06, "B2GP-PLYP-D3(BJ)": 2.21, "CCSD(T)": 2.08}, {"member": "e⁻ + GaH(OH) → Ga(OH) + H⁻", "ωB97M-V": 0.23, "PBE0-D3(BJ)": 0.47, "r²SCAN-D4": 0.53, "B2GP-PLYP-D3(BJ)": 0.48, "CCSD(T)": 0.29}, {"member": "e⁻ + GaH(OH)2 → Ga(OH)2 + H⁻", "ωB97M-V": 2.61, "PBE0-D3(BJ)": 2.64, "r²SCAN-D4": 2.56, "B2GP-PLYP-D3(BJ)": 2.81, "CCSD(T)": 2.71}], "agreement": {"margin": 0.05, "all methods": {"on_each_member's_sign": {"agree": 3, "disagree": 0}, "on_each_pair's_order": {"agree": 3, "disagree": 0}}, "PBE0-D3(BJ) against ωB97M-V": {"on_each_member's_sign": {"agree": 3, "disagree": 0}, "on_each_pair's_order": {"agree": 3, "disagree": 0}, "mean_difference": 0.113, "mean_absolute_difference_as_percent_of_the_mean_size": 7.0, "mean_absolute_difference_in_changes_between_members_as_percent_of_their_mean_size": 8.8}, "r²SCAN-D4 against ωB97M-V": {"on_each_member's_sign": {"agree": 3, "disagree": 0}, "on_each_pair's_order": {"agree": 3, "disagree": 0}, "mean_difference": 0.0933, "mean_absolute_difference_as_percent_of_the_mean_size": 7.8, "mean_absolute_difference_in_changes_between_members_as_percent_of_their_mean_size": 14.7}, "B2GP-PLYP-D3(BJ) against ωB97M-V": {"on_each_member's_sign": {"agree": 3, "disagree": 0}, "on_each_pair's_order": {"agree": 3, "disagree": 0}, "mean_difference": 0.21, "mean_absolute_difference_as_percent_of_the_mean_size": 12.9, "mean_absolute_difference_in_changes_between_members_as_percent_of_their_mean_size": 2.9}, "CCSD(T) against ωB97M-V": {"on_each_member's_sign": {"agree": 3, "disagree": 0}, "on_each_pair's_order": {"agree": 3, "disagree": 0}, "mean_difference": 0.07, "mean_absolute_difference_as_percent_of_the_mean_size": 4.3, "mean_absolute_difference_in_changes_between_members_as_percent_of_their_mean_size": 2.1}}}, {"quantity": "the threshold at 0 K of dissociative ionisation, in eV", "methods_and_checks": ["A threshold is the least energy that an electron has to bring for the parts at rest, with no barrier or resonance calculated, and a negative one means that the step gives out energy. Single points in PySCF, in a triple-zeta basis with diffuse functions (quadruple zeta for CCSD(T)), on ωB97X-D3(BJ) structures, with a shared spin–orbit shift and, unless the value is vertical, zero-point energy. A member may never have been made. Each ion has the lowest form that any start reached. Other isomers weren't searched for, and may lie lower. The check that follows covers only the members that are marked as within it. On 16 measured thresholds of dissociative ionisation (of halomethanes, three hydrides and three carbonyls), ωB97M-V is off by a mean of 0.25 eV (2.1%), which passes the limit of 3% that was set beforehand, as do its trends."], "members": [{"member": "e⁻ + GaH → Ga⁺ + H + 2 e⁻", "ωB97M-V": 8.71, "PBE0-D3(BJ)": 8.72, "r²SCAN-D4": 8.9, "B2GP-PLYP-D3(BJ)": 8.66, "CCSD(T)": 8.78}, {"member": "e⁻ + GaH(OH) → Ga(OH)⁺ + H + 2 e⁻", "ωB97M-V": 10.62, "PBE0-D3(BJ)": 10.55, "r²SCAN-D4": 10.7, "B2GP-PLYP-D3(BJ)": 10.56, "CCSD(T)": 10.68}, {"member": "e⁻ + GaH(OH)2 → Ga(OH)2⁺ + H + 2 e⁻", "ωB97M-V": 11.14, "PBE0-D3(BJ)": 11.03, "r²SCAN-D4": 11.15, "B2GP-PLYP-D3(BJ)": 11.06, "CCSD(T)": 11.2}], "agreement": {"margin": 0.05, "all methods": {"on_each_member's_sign": {"agree": 3, "disagree": 0}, "on_each_pair's_order": {"agree": 3, "disagree": 0}}, "PBE0-D3(BJ) against ωB97M-V": {"on_each_member's_sign": {"agree": 3, "disagree": 0}, "on_each_pair's_order": {"agree": 3, "disagree": 0}, "mean_difference": -0.0567, "mean_absolute_difference_as_percent_of_the_mean_size": 0.6, "mean_absolute_difference_in_changes_between_members_as_percent_of_their_mean_size": 4.9}, "r²SCAN-D4 against ωB97M-V": {"on_each_member's_sign": {"agree": 3, "disagree": 0}, "on_each_pair's_order": {"agree": 3, "disagree": 0}, "mean_difference": 0.0933, "mean_absolute_difference_as_percent_of_the_mean_size": 0.9, "mean_absolute_difference_in_changes_between_members_as_percent_of_their_mean_size": 7.4}, "B2GP-PLYP-D3(BJ) against ωB97M-V": {"on_each_member's_sign": {"agree": 3, "disagree": 0}, "on_each_pair's_order": {"agree": 3, "disagree": 0}, "mean_difference": -0.0633, "mean_absolute_difference_as_percent_of_the_mean_size": 0.6, "mean_absolute_difference_in_changes_between_members_as_percent_of_their_mean_size": 1.2}, "CCSD(T) against ωB97M-V": {"on_each_member's_sign": {"agree": 3, "disagree": 0}, "on_each_pair's_order": {"agree": 3, "disagree": 0}, "mean_difference": 0.0633, "mean_absolute_difference_as_percent_of_the_mean_size": 0.6, "mean_absolute_difference_in_changes_between_members_as_percent_of_their_mean_size": 0.4}}}, {"quantity": "the threshold at 0 K of dissociative attachment, with the electron on what remains, in eV", "methods_and_checks": ["A threshold is the least energy that an electron has to bring for the parts at rest, with no barrier or resonance calculated, and a negative one means that the step gives out energy. Single points in PySCF, in a triple-zeta basis with diffuse functions (quadruple zeta for CCSD(T)), on ωB97X-D3(BJ) structures, with a shared spin–orbit shift and, unless the value is vertical, zero-point energy. A member may never have been made. Each ion has the lowest form that any start reached. Other isomers weren't searched for, and may lie lower. Thresholds of attachment aren't checked against measurements."], "members": [{"member": "e⁻ + GaH → Ga⁻ + H", "note": "One determinant may give only part of the spin–orbit lowering of the free Ga⁻, so thresholds that produce it may be too high.", "ωB97M-V": 2.62, "PBE0-D3(BJ)": 2.35, "r²SCAN-D4": 2.32, "B2GP-PLYP-D3(BJ)": 2.54, "CCSD(T)": 2.55}, {"member": "e⁻ + GaH(OH)2 → Ga(OH)2⁻ + H", "ωB97M-V": 1.28, "PBE0-D3(BJ)": 1.28, "r²SCAN-D4": 1.3, "B2GP-PLYP-D3(BJ)": 1.3, "CCSD(T)": 1.34}], "agreement": {"margin": 0.05, "all methods": {"on_each_member's_sign": {"agree": 2, "disagree": 0}, "on_each_pair's_order": {"agree": 1, "disagree": 0}}, "PBE0-D3(BJ) against ωB97M-V": {"on_each_member's_sign": {"agree": 2, "disagree": 0}, "on_each_pair's_order": {"agree": 1, "disagree": 0}, "mean_difference": -0.135, "mean_absolute_difference_as_percent_of_the_mean_size": 6.9, "mean_absolute_difference_in_changes_between_members_as_percent_of_their_mean_size": 20.1}, "r²SCAN-D4 against ωB97M-V": {"on_each_member's_sign": {"agree": 2, "disagree": 0}, "on_each_pair's_order": {"agree": 1, "disagree": 0}, "mean_difference": -0.14, "mean_absolute_difference_as_percent_of_the_mean_size": 8.2, "mean_absolute_difference_in_changes_between_members_as_percent_of_their_mean_size": 23.9}, "B2GP-PLYP-D3(BJ) against ωB97M-V": {"on_each_member's_sign": {"agree": 2, "disagree": 0}, "on_each_pair's_order": {"agree": 1, "disagree": 0}, "mean_difference": -0.03, "mean_absolute_difference_as_percent_of_the_mean_size": 2.6, "mean_absolute_difference_in_changes_between_members_as_percent_of_their_mean_size": 7.5}, "CCSD(T) against ωB97M-V": {"on_each_member's_sign": {"agree": 2, "disagree": 0}, "on_each_pair's_order": {"agree": 1, "disagree": 0}, "mean_difference": -0.005, "mean_absolute_difference_as_percent_of_the_mean_size": 3.3, "mean_absolute_difference_in_changes_between_members_as_percent_of_their_mean_size": 9.7}}}]}